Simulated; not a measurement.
{"material": "amorphous SiO₂/largely crystalline HfO₂ with an oxide layer of 50% La and 50% Sr", "family": "dipole layers between amorphous silica and largely crystalline hafnia", "design": {"dopant": "La", "codopant": "Sr", "share": 50}, "added_cations_1e14_per_cm2": {"La": 3.63, "Sr": 3.63}, "method": "Learned potentials made this structure. NEP89 quenched the two films, and PET-MAD relaxed them, and then, with every mass set to 25 u, melted the middle of the stack at 5000 K, held it at 3200 K for 4.5 ps, cooled it to 1400 K in 9 ps and then to 100 K, and relaxed it. r²SCAN at 500 eV (PAW, Γ point, dipole correction) then relaxed it for up to 12 steps, towards 0.12 eV/Å. Atoms tagged 0 stayed where the potentials put them, and those tagged 2 moved as one body. The undoped stacks' and crystalline oxides' values were calculated beforehand in the DFT code, with the same PAW files. A threshold shift is the vacuum step of a blank, which is the same stack with a layer of HfO₂, less this stack's.", "check_against_measurements": "This method missed its check: for six elements, differences between mean shifts were 0.32 V off, where 0.25 was allowed and predicting no change gives 0.44. That supports a large change's direction, and not its size. The other quantities are unchecked. Measured with Sr alone, in other stacks: the most negative of five caps of unknown dose (Kirsch et al., Applied Physics Letters, 2008), whose shifts were 0.25 to 0.6 V in size (Sivasubramani et al., VLSI Symposium 2007).", "limits": "There is no silicon channel, gate metal or fixed charge, and the layer was put at the interface by hand. The potentials have no explicit long-range electrostatics. PET-MAD's energies favour large dipoles more than r²SCAN's do, so it probably exaggerates differences between layers. The slab's free faces can set its gap. The melt's height is fixed by an assumed volume for each oxide, which the added thickness mostly repeats.", "note": "This is one small glass. Its step scatters from glass to glass by 0.6 to 1.2 V, depending on the layer, so only the mean of many is a prediction. A state's shares are as the DFT code divides it among the atoms, and another division would give other shares.", "zero_of_the_shifts": "The blank only adds HfO₂ to HfO₂, which should shift nothing, yet its vacuum step lies 0.26 ± 0.05 V from that of the stack with no layer, for an unknown cause. So the zero of these shifts is unsure by about that much, and those from the blank were mostly more negative than the measured ones.", "threshold_shift_of_all_cells_V": {"mean": -0.976, "standard_error": 0.083, "cells": 127, "mean_from_the_stack_with_no_layer": -0.716}, "r2SCAN": {"vacuum_step_hafnia_less_silica_eV": -0.093, "slab_gap_eV": 4.087, "highest_filled_state_shares": {"Si": 0.0, "O": 0.96, "Hf": 0.04, "La": 0.0, "Sr": 0.0}, "lowest_empty_state_shares": {"Si": 0.09, "O": 0.59, "Hf": 0.07, "La": 0.15, "Sr": 0.1}, "threshold_shift_V": -1.759, "largest_force_left_eV_per_angstrom": 0.094, "dopants": {"La": {"effective_coordination_number": 5.25, "oxygen_bond_angstrom": 2.407, "share_of_its_oxygens_on_Si": 0.35, "share_of_its_oxygens_on_Hf": 0.59}, "Sr": {"effective_coordination_number": 5.14, "oxygen_bond_angstrom": 2.548, "share_of_its_oxygens_on_Si": 0.76, "share_of_its_oxygens_on_Hf": 0.29}}, "Si_O_Si_bridges": 42, "oxygens_on_one_Si": 12, "O_O_bonds": 0}, "structure_from_the_learned_potentials": {"cell_angstrom": [10.5, 10.5, 29.0], "elements": "Si Si Si O O O O O Si O O O O O O O O O Si O Si O O O Si O O O O O Si O Si O O Si Si O Si Si Si O O O Si O O O Si O O Si O Si Si O O O O O O O O Si O O O Si Si O Si Si Hf O O Hf Hf O Hf O O O O O O Hf O Hf O Hf Hf O O Hf Hf O O O O Hf O O Hf O O O O Hf Hf Hf O Hf O O O O O Hf O O O O O Hf O Hf Hf O Hf O O O Hf O Hf O O O O O Hf O O O O La O O Sr O O La Sr O O O O O Sr La La Sr", "tags": "101000110010010110110100101010110101100011110110011011010001100101011000122122212221121222221212122211121121112211112121112121221111222221211121111111111111111111", "positions_angstrom": [[5.402, 9.535, 10.48], [5.356, 6.507, 5.739], [5.566, 1.518, 9.075], [4.18, 5.397, 5.578], [1.628, 4.806, 5.506], [1.114, 8.47, 7.673], [5.237, 2.324, 10.387], [2.114, 3.714, 11.838], [8.049, 5.33, 5.951], [6.78, 2.412, 8.404], [10.109, 9.976, 15.026], [6.089, 2.103, 5.887], [2.906, 4.525, 7.802], [4.676, 3.904, 12.882], [0.042, 10.028, 5.874], [8.126, 3.517, 11.473], [3.865, 10.027, 10.714], [6.75, 5.894, 5.146], [3.025, 5.567, 9.096], [6.132, 9.528, 11.955], [1.043, 8.726, 6.081], [5.425, 8.097, 9.712], [2.514, 9.02, 5.522], [9.442, 9.755, 8.207], [0.547, 1.688, 9.42], [4.476, 9.098, 7.425], [1.601, 0.014, 12.088], [7.927, 3.803, 6.459], [2.662, 0.556, 15.684], [8.487, 1.21, 6.656], [9.388, 4.002, 10.616], [2.09, 1.403, 9.908], [0.017, 8.71, 8.831], [10.285, 4.941, 11.618], [3.513, 2.834, 5.865], [3.273, 3.129, 12.798], [9.468, 9.009, 13.932], [0.571, 7.324, 5.42], [4.574, 1.642, 6.238], [4.758, 7.742, 8.259], [2.805, 0.666, 11.2], [10.121, 0.796, 10.443], [6.166, 0.062, 9.504], [3.579, 1.598, 12.275], [0.358, 5.767, 5.86], [10.452, 3.146, 9.744], [0.701, 9.026, 10.242], [5.62, 6.753, 7.322], [9.351, 6.058, 8.385], [1.626, 5.561, 9.945], [8.746, 4.989, 9.447], [4.083, 9.208, 5.844], [4.193, 5.343, 10.151], [3.371, 1.939, 15.482], [9.804, 0.37, 7.078], [9.637, 7.399, 9.187], [4.896, 7.964, 5.12], [0.142, 5.61, 7.48], [4.504, 1.344, 7.843], [3.416, 6.162, 15.288], [1.899, 6.196, 12.635], [0.369, 1.413, 7.783], [4.37, 0.25, 5.421], [1.436, 5.186, 11.53], [9.456, 5.36, 5.124], [9.61, 9.621, 12.412], [3.315, 7.041, 8.426], [0.218, 10.095, 11.362], [6.494, 8.39, 13.128], [8.207, 6.273, 7.271], [3.06, 4.377, 6.179], [7.349, 2.369, 6.868], [9.522, 0.597, 16.55], [9.875, 5.258, 23.824], [6.378, 8.065, 23.879], [7.924, 10.332, 19.791], [1.128, 9.216, 23.448], [9.877, 0.008, 23.825], [8.125, 3.965, 23.453], [4.96, 1.773, 15.054], [1.127, 7.746, 22.058], [1.125, 5.221, 21.866], [2.875, 5.258, 23.819], [3.122, 1.599, 20.125], [5.883, 9.877, 16.382], [2.877, 1.382, 22.349], [6.266, 6.532, 20.263], [8.128, 9.215, 23.453], [6.373, 2.815, 23.88], [6.376, 1.379, 22.355], [1.126, 3.966, 23.448], [8.124, 2.494, 22.066], [8.045, 1.396, 15.474], [2.877, 6.632, 22.35], [6.319, 1.368, 16.57], [4.635, 10.471, 21.867], [6.468, 1.213, 20.29], [2.877, 8.068, 23.875], [4.632, 5.222, 21.868], [4.627, 3.966, 23.45], [1.508, 3.603, 19.352], [3.023, 6.7, 20.239], [0.993, 9.588, 19.636], [8.127, 7.745, 22.064], [5.451, 4.059, 19.172], [2.653, 2.942, 14.317], [8.126, 5.218, 21.869], [4.754, 7.632, 19.48], [7.247, 4.756, 19.793], [10.442, 2.412, 18.987], [4.629, 7.746, 22.061], [9.874, 1.38, 22.352], [7.891, 5.901, 18.311], [10.246, 2.441, 16.969], [8.812, 3.541, 19.154], [4.821, 1.499, 18.101], [8.126, 10.469, 21.87], [4.676, 0.322, 19.719], [6.376, 5.256, 23.827], [9.736, 1.082, 20.29], [6.526, 3.395, 16.686], [9.948, 4.666, 14.862], [1.125, 10.471, 21.866], [9.517, 7.236, 18.473], [9.88, 8.067, 23.876], [6.827, 8.132, 16.187], [4.63, 9.216, 23.45], [1.124, 2.495, 22.058], [1.452, 5.708, 19.417], [1.062, 7.877, 18.646], [3.361, 9.284, 19.372], [10.032, 6.31, 20.202], [6.378, 6.629, 22.353], [4.627, 2.496, 22.06], [9.876, 6.63, 22.351], [6.377, 0.006, 23.828], [2.878, 0.008, 23.818], [8.541, 8.457, 17.084], [2.874, 2.818, 23.874], [6.116, 9.227, 19.606], [3.634, 3.188, 18.773], [3.067, 5.155, 18.13], [9.877, 2.817, 23.877], [9.499, 8.98, 19.695], [7.094, 6.201, 15.488], [8.718, 5.805, 13.419], [0.183, 5.695, 17.649], [5.264, 7.44, 17.515], [6.187, 1.947, 12.72], [3.234, 3.05, 16.73], [7.765, 8.908, 14.107], [5.076, 5.203, 16.573], [3.538, 8.925, 15.906], [0.557, 0.353, 18.214], [9.99, 7.518, 14.014], [8.037, 0.69, 17.972], [5.326, 8.254, 14.231], [6.784, 6.988, 12.41], [6.282, 4.478, 9.988], [8.631, 4.236, 16.665], [1.6, 4.934, 15.737], [4.228, 6.303, 12.859]]}, "structure_after_r2SCAN": {"cell_angstrom": [10.5, 10.5, 29.0], "elements": "Si Si Si O O O O O Si O O O O O O O O O Si O Si O O O Si O O O O O Si O Si O O Si Si O Si Si Si O O O Si O O O Si O O Si O Si Si O O O O O O O O Si O O O Si Si O Si Si Hf O O Hf Hf O Hf O O O O O O Hf O Hf O Hf Hf O O Hf Hf O O O O Hf O O Hf O O O O Hf Hf Hf O Hf O O O O O Hf O O O O O Hf O Hf Hf O Hf O O O Hf O Hf O O O O O Hf O O O O La O O Sr O O La Sr O O O O O Sr La La Sr", "tags": "101000110010010110110100101010110101100011110110011011010001100101011000122122212221121222221212122211121121112211112121112121221111222221211121111111111111111111", "positions_angstrom": [[5.429, 9.544, 10.412], [5.356, 6.507, 5.739], [5.585, 1.497, 9.054], [4.18, 5.397, 5.578], [1.628, 4.806, 5.506], [1.114, 8.47, 7.673], [5.271, 2.264, 10.384], [2.22, 3.637, 11.615], [8.049, 5.33, 5.951], [6.78, 2.412, 8.404], [10.187, 9.884, 14.871], [6.089, 2.103, 5.887], [2.906, 4.525, 7.802], [4.788, 3.912, 12.683], [0.042, 10.028, 5.874], [8.178, 3.47, 11.446], [3.88, 10.006, 10.617], [6.75, 5.894, 5.146], [3.026, 5.574, 9.087], [6.176, 9.589, 11.872], [1.043, 8.726, 6.081], [5.445, 8.086, 9.692], [2.514, 9.02, 5.522], [9.442, 9.755, 8.207], [0.593, 1.71, 9.389], [4.476, 9.098, 7.425], [1.64, 0.03, 12.03], [7.927, 3.803, 6.459], [2.629, 0.627, 15.541], [8.487, 1.21, 6.656], [9.418, 3.973, 10.57], [2.133, 1.399, 9.848], [0.017, 8.71, 8.831], [10.332, 4.875, 11.576], [3.513, 2.834, 5.865], [3.39, 3.119, 12.616], [9.502, 8.959, 13.776], [0.571, 7.324, 5.42], [4.574, 1.642, 6.238], [4.758, 7.742, 8.259], [2.85, 0.656, 11.135], [10.156, 0.846, 10.411], [6.203, 0.033, 9.407], [3.663, 1.555, 12.201], [0.358, 5.767, 5.86], [10.488, 3.174, 9.66], [0.725, 9.049, 10.215], [5.62, 6.753, 7.322], [9.351, 6.058, 8.385], [1.638, 5.621, 9.947], [8.744, 4.988, 9.445], [4.083, 9.208, 5.844], [4.196, 5.349, 10.131], [3.375, 1.981, 15.296], [9.804, 0.37, 7.078], [9.639, 7.398, 9.188], [4.896, 7.964, 5.12], [0.142, 5.61, 7.48], [4.504, 1.344, 7.843], [3.486, 6.222, 15.095], [1.925, 5.957, 12.725], [0.369, 1.413, 7.783], [4.37, 0.25, 5.421], [1.471, 5.091, 11.489], [9.456, 5.36, 5.124], [9.593, 9.676, 12.306], [3.315, 7.041, 8.426], [0.246, 10.137, 11.315], [6.516, 8.408, 13.0], [8.207, 6.273, 7.271], [3.06, 4.377, 6.179], [7.349, 2.369, 6.868], [9.472, 0.562, 16.292], [9.834, 5.298, 23.532], [6.337, 8.105, 23.587], [7.884, 10.359, 19.523], [1.087, 9.256, 23.156], [9.836, 0.048, 23.533], [8.084, 4.006, 23.161], [4.95, 1.764, 14.86], [1.086, 7.787, 21.766], [1.084, 5.262, 21.574], [2.834, 5.299, 23.527], [3.082, 1.625, 19.849], [5.832, 9.885, 16.239], [2.836, 1.423, 22.057], [6.246, 6.564, 19.984], [8.087, 9.256, 23.16], [6.332, 2.856, 23.588], [6.334, 1.42, 22.063], [1.085, 4.007, 23.155], [8.083, 2.535, 21.774], [7.975, 1.227, 15.133], [2.836, 6.673, 22.057], [6.334, 1.367, 16.373], [4.594, 10.512, 21.575], [6.438, 1.244, 20.0], [2.836, 8.109, 23.583], [4.591, 5.263, 21.576], [4.586, 4.006, 23.158], [1.478, 3.637, 19.043], [2.958, 6.776, 19.969], [0.96, 9.63, 19.379], [8.086, 7.786, 21.771], [5.485, 4.102, 18.851], [2.71, 2.998, 14.109], [8.084, 5.259, 21.577], [4.719, 7.66, 19.251], [7.265, 4.82, 19.518], [10.427, 2.425, 18.692], [4.588, 7.787, 21.769], [9.833, 1.42, 22.06], [7.875, 5.977, 18.026], [10.176, 2.423, 16.691], [8.834, 3.605, 18.887], [4.805, 1.558, 17.846], [8.085, 10.51, 21.578], [4.64, 0.351, 19.435], [6.335, 5.297, 23.534], [9.692, 1.126, 19.999], [6.596, 3.381, 16.344], [9.925, 4.647, 14.59], [1.084, 10.512, 21.573], [9.522, 7.307, 18.191], [9.838, 8.108, 23.584], [6.777, 8.147, 16.014], [4.589, 9.256, 23.158], [1.083, 2.535, 21.766], [1.432, 5.74, 19.115], [1.045, 7.94, 18.353], [3.347, 9.322, 19.019], [9.994, 6.352, 19.901], [6.337, 6.67, 22.061], [4.586, 2.537, 21.768], [9.835, 6.671, 22.059], [6.336, 0.046, 23.536], [2.837, 0.049, 23.526], [8.512, 8.579, 16.856], [2.833, 2.859, 23.581], [6.085, 9.26, 19.358], [3.616, 3.237, 18.529], [3.094, 5.208, 17.926], [9.836, 2.858, 23.585], [9.486, 9.016, 19.446], [7.096, 6.234, 15.237], [8.638, 5.811, 13.248], [0.194, 5.772, 17.333], [5.263, 7.438, 17.311], [6.345, 1.843, 12.754], [3.26, 3.133, 16.497], [7.812, 8.856, 13.954], [5.104, 5.19, 16.374], [3.496, 8.987, 15.868], [0.518, 0.364, 17.943], [10.04, 7.476, 13.74], [7.987, 0.75, 17.709], [5.358, 8.297, 14.106], [6.744, 7.023, 12.222], [6.259, 4.434, 10.133], [8.67, 4.292, 16.449], [1.598, 5.053, 15.346], [4.256, 6.35, 12.76]]}, "run_times": ["melt and quench of 2 cells with the learned potential PET-MAD, 64 runs (162 atoms): 2,197 to 5,242 s each on 4 vCPUs (AMD EPYC, Intel Xeon).", "r²SCAN relaxation, 128 runs (162 atoms): 117 to 1,333 s each on 16 vCPUs (AMD EPYC, Intel Xeon).", "HSE06 single point, 4 runs (162 atoms): 443 to 691 s each on 16 vCPUs (AMD EPYC)."]}